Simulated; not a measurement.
{"series": "infrared bands: dissociative adsorption, as the site's atoms change (reaction: Ge₂H₆(g) → GeH₃* + GeH₃*; crystal: Si; face: (001)-2×1; cover of the other sites: H; site: the two atoms of one dimer)", "what_changes": "the site's atoms", "about": "These values are gathered from the members' own records, and the series may have further members that aren't given here. A pair of members is compared in the methods that have both. The methods disagree on it if two put it in opposite orders, each by more than any stated margin, and it's otherwise too close to tell if one is within that margin. Signs are counted likewise. A percentage is null where the mean size is within the margin. Agreement between methods doesn't show that they're right.", "quantities": [{"quantity": "the harmonic wavenumber of the mean M–H stretch of MH₃, after the step, in cm⁻¹", "methods_and_checks": ["Plane-wave PAW DFT on slabs in VASP 6.6.1, with each method's force constants at its own minimum, for the atoms around the named group alone. In the quantity's name, M stands for an added group's central atom, A for one of the face's own atoms other than C, N, O or a chalcogen, and Hal for a halogen. A mean is over r²SCAN+rVV10's modes of that motion, by our code's assignment, whatever their phase or intensity, so neither it nor a highest mode need be where a member's band peaks. The other methods' modes are matched to those. Anharmonicity, which these values lack, lowers a stretch of H by about 4%, or more if it's hydrogen-bonded. Against 31 measured bands of groups on semiconductors, r²SCAN+rVV10's wavenumbers (with anharmonicity for stretches of H, and otherwise harmonic) are a median 0.6% off, or 12 cm⁻¹, with 12 too high. 30 are within 6%, and the worst is 7% off. Of 23 differences of 20 cm⁻¹ or more between like bands, 23 have the right sign, and their median error is 30%. That passed our marks, which were a median of 2.5%, nine in ten within 6%, four signs in five, and differences to 50%."], "members": [{"member": "at the two atoms of one dimer (bare Ge and bare Ge)", "note": "Here it's the mean Ge–H stretch of GeH₃ on Ge.", "r²SCAN+rVV10": 2137.0, "rev-vdW-DF2": 2058.0, "PBEsol": 2077.0}, {"member": "at the two atoms of one dimer (bare Si and bare Ge)", "note": "Here it mixes the Ge–H stretch of GeH₃ on Ge (50%) and the Ge–H stretch of GeH₃ on Si (50%).", "r²SCAN+rVV10": 2132.0, "rev-vdW-DF2": 2056.0, "PBEsol": 2074.0}, {"member": "at the two atoms of one dimer (bare Si and bare Si)", "note": "Here it's the mean Ge–H stretch of GeH₃ on Si.", "r²SCAN+rVV10": 2132.0, "rev-vdW-DF2": 2055.0, "PBEsol": 2073.0}, {"member": "at the two atoms of one dimer (bare Si and bare Sn)", "note": "Here it mixes the Ge–H stretch of GeH₃ on Si (50%) and the Ge–H stretch of GeH₃ on Sn (50%).", "r²SCAN+rVV10": 2132.0, "rev-vdW-DF2": 2054.0, "PBEsol": 2078.0}], "agreement": {"margin": 10.0, "all methods": {"on_each_member's_sign": {"agree": 4, "disagree": 0}, "on_each_pair's_order": {"agree": 0, "disagree": 0, "too_close_to_tell": 6}}, "rev-vdW-DF2 against r²SCAN+rVV10": {"on_each_member's_sign": {"agree": 4, "disagree": 0}, "on_each_pair's_order": {"agree": 0, "disagree": 0, "too_close_to_tell": 6}, "mean_difference": -77.5, "mean_absolute_difference_as_percent_of_the_mean_size": 3.6, "mean_absolute_difference_in_changes_between_members_as_percent_of_their_mean_size": null}, "PBEsol against r²SCAN+rVV10": {"on_each_member's_sign": {"agree": 4, "disagree": 0}, "on_each_pair's_order": {"agree": 0, "disagree": 0, "too_close_to_tell": 6}, "mean_difference": -57.8, "mean_absolute_difference_as_percent_of_the_mean_size": 2.7, "mean_absolute_difference_in_changes_between_members_as_percent_of_their_mean_size": null}}}, {"quantity": "the harmonic wavenumber of the mean umbrella of MH₃, after the step, in cm⁻¹", "methods_and_checks": ["Plane-wave PAW DFT on slabs in VASP 6.6.1, with each method's force constants at its own minimum, for the atoms around the named group alone. In the quantity's name, M stands for an added group's central atom, A for one of the face's own atoms other than C, N, O or a chalcogen, and Hal for a halogen. A mean is over r²SCAN+rVV10's modes of that motion, by our code's assignment, whatever their phase or intensity, so neither it nor a highest mode need be where a member's band peaks. The other methods' modes are matched to those. Anharmonicity, which these values lack, lowers a stretch of H by about 4%, or more if it's hydrogen-bonded. Against 31 measured bands of groups on semiconductors, r²SCAN+rVV10's wavenumbers (with anharmonicity for stretches of H, and otherwise harmonic) are a median 0.6% off, or 12 cm⁻¹, with 12 too high. 30 are within 6%, and the worst is 7% off. Of 23 differences of 20 cm⁻¹ or more between like bands, 23 have the right sign, and their median error is 30%. That passed our marks, which were a median of 2.5%, nine in ten within 6%, four signs in five, and differences to 50%."], "members": [{"member": "at the two atoms of one dimer (bare Ge and bare Ge)", "note": "Here it's the mean umbrella of GeH₃ on Ge.", "r²SCAN+rVV10": 764.0, "rev-vdW-DF2": 739.0, "PBEsol": 728.0}, {"member": "at the two atoms of one dimer (bare Si and bare Ge)", "note": "Here it mixes the umbrella of GeH₃ on Ge (50%) and the umbrella of GeH₃ on Si (50%).", "r²SCAN+rVV10": 772.0, "rev-vdW-DF2": 744.0, "PBEsol": 733.0}, {"member": "at the two atoms of one dimer (bare Si and bare Si)", "note": "Here it's the mean umbrella of GeH₃ on Si.", "r²SCAN+rVV10": 773.0, "rev-vdW-DF2": 748.0, "PBEsol": 736.0}, {"member": "at the two atoms of one dimer (bare Si and bare Sn)", "note": "Here it mixes the umbrella of GeH₃ on Sn (50%) and the umbrella of GeH₃ on Si (50%).", "r²SCAN+rVV10": 768.0, "rev-vdW-DF2": 741.0, "PBEsol": 730.0}], "agreement": {"margin": 10.0, "all methods": {"on_each_member's_sign": {"agree": 4, "disagree": 0}, "on_each_pair's_order": {"agree": 0, "disagree": 0, "too_close_to_tell": 6}}, "rev-vdW-DF2 against r²SCAN+rVV10": {"on_each_member's_sign": {"agree": 4, "disagree": 0}, "on_each_pair's_order": {"agree": 0, "disagree": 0, "too_close_to_tell": 6}, "mean_difference": -26.2, "mean_absolute_difference_as_percent_of_the_mean_size": 3.4, "mean_absolute_difference_in_changes_between_members_as_percent_of_their_mean_size": null}, "PBEsol against r²SCAN+rVV10": {"on_each_member's_sign": {"agree": 4, "disagree": 0}, "on_each_pair's_order": {"agree": 0, "disagree": 0, "too_close_to_tell": 6}, "mean_difference": -37.5, "mean_absolute_difference_as_percent_of_the_mean_size": 4.9, "mean_absolute_difference_in_changes_between_members_as_percent_of_their_mean_size": null}}}, {"quantity": "the harmonic wavenumber of the highest heavy-atom stretch of MH₃, after the step, in cm⁻¹", "methods_and_checks": ["Plane-wave PAW DFT on slabs in VASP 6.6.1, with each method's force constants at its own minimum, for the atoms around the named group alone. In the quantity's name, M stands for an added group's central atom, A for one of the face's own atoms other than C, N, O or a chalcogen, and Hal for a halogen. A mean is over r²SCAN+rVV10's modes of that motion, by our code's assignment, whatever their phase or intensity, so neither it nor a highest mode need be where a member's band peaks. The other methods' modes are matched to those. Anharmonicity, which these values lack, lowers a stretch of H by about 4%, or more if it's hydrogen-bonded. Against 31 measured bands of groups on semiconductors, r²SCAN+rVV10's wavenumbers (with anharmonicity for stretches of H, and otherwise harmonic) are a median 0.6% off, or 12 cm⁻¹, with 12 too high. 30 are within 6%, and the worst is 7% off. Of 23 differences of 20 cm⁻¹ or more between like bands, 23 have the right sign, and their median error is 30%. That passed our marks, which were a median of 2.5%, nine in ten within 6%, four signs in five, and differences to 50%."], "members": [{"member": "at the two atoms of one dimer (bare Si and bare Ge)", "note": "Here it's the highest heavy-atom stretch of GeH₃ on Si.", "r²SCAN+rVV10": 416.0, "rev-vdW-DF2": 400.0, "PBEsol": 403.0}, {"member": "at the two atoms of one dimer (bare Si and bare Si)", "note": "Here it's the highest heavy-atom stretch of GeH₃ on Si.", "r²SCAN+rVV10": 416.0, "rev-vdW-DF2": 401.0, "PBEsol": 405.0}, {"member": "at the two atoms of one dimer (bare Si and bare Sn)", "note": "Here it's the highest heavy-atom stretch of GeH₃ on Si.", "r²SCAN+rVV10": 412.0, "rev-vdW-DF2": 397.0, "PBEsol": 402.0}], "agreement": {"margin": 10.0, "all methods": {"on_each_member's_sign": {"agree": 3, "disagree": 0}, "on_each_pair's_order": {"agree": 0, "disagree": 0, "too_close_to_tell": 3}}, "rev-vdW-DF2 against r²SCAN+rVV10": {"on_each_member's_sign": {"agree": 3, "disagree": 0}, "on_each_pair's_order": {"agree": 0, "disagree": 0, "too_close_to_tell": 3}, "mean_difference": -15.3, "mean_absolute_difference_as_percent_of_the_mean_size": 3.7, "mean_absolute_difference_in_changes_between_members_as_percent_of_their_mean_size": null}, "PBEsol against r²SCAN+rVV10": {"on_each_member's_sign": {"agree": 3, "disagree": 0}, "on_each_pair's_order": {"agree": 0, "disagree": 0, "too_close_to_tell": 3}, "mean_difference": -11.3, "mean_absolute_difference_as_percent_of_the_mean_size": 2.7, "mean_absolute_difference_in_changes_between_members_as_percent_of_their_mean_size": null}}}]}